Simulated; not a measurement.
{"formula": "Sc4Ru2PdZn", "space_group": "R-3m", "property": "relaxed structure and formation energy", "method": {"name": "r²SCAN", "program": "dft", "known_error": "On alloys and other crystals with few anions or none in our tests, it missed measured formation enthalpies by 0.05 eV per atom and volumes by 1.5% on average. Its competing phases and elements may have used any of our builds. Put on one zero, their energies agreed within 0.13 meV per atom in nine of ten, but about one magnetic run in fifty ended in another state."}, "notes": ["A learned potential took the relaxation's first steps, and DFT finished it. No distortion of lower symmetry was looked for, except any that an order of spins or orbitals brings, so the crystal may be unstable against one.", "The hull is built from a list of measured and predicted phases of these elements, in the same method. Most of those were relaxed by a learned potential and then loosely by DFT, which in a few left the potential's cell as it was.", "In our tests the cohesive energies of 22 transition metals missed by 0.4 eV per atom on average, and a compound carries its elements' errors in proportion.", "The states at the Fermi level are averaged over about 0.1 eV.", "A label such as Sc1 counts that element's sites, in the structure's order.", "Our list of phases has no other structure of this formula, so none was compared."], "structure": {"cell": {"a": 4.576, "c": 22.545}, "sites": [["Sc", "6c", 0, 0, 0.1242], ["Sc", "6c", 0, 0, 0.3747], ["Ru", "6c", 0, 0, 0.2491], ["Pd", "3a", 0, 0, 0], ["Zn", "3b", 0, 0, 0.5]], "relaxed_in": "r²SCAN", "before_relaxation": {"source": "a calculated one from the Alexandria database", "space_group": "R-3m", "cell": {"a": 4.604, "c": 22.644}, "sites": [["Sc", "6c", 0, 0, 0.1241], ["Sc", "6c", 0, 0, 0.3745], ["Ru", "6c", 0, 0, 0.2489], ["Pd", "3a", 0, 0, 0], ["Zn", "3b", 0, 0, 0.5]]}}, "values": {"formation_energy_eV_per_atom": -0.663, "energy_above_hull_meV_per_atom": 40, "cohesive_energy_eV_per_atom": 4.95, "band_gap_eV": 0.0, "states_at_fermi_level_per_eV_per_atom": 0.55, "unenhanced_sommerfeld_coefficient_mJ_per_K2_per_mol_of_atoms": 1.31, "density_g_per_cm3": 6.75, "volume_Å3_per_atom": 17.03, "magnetic_order": "none", "dimensions_of_bonding": 3, "is_polar": false, "nearest_neighbours_Å": {"Sc–Ru": 2.79, "Sc–Pd": 2.8, "Sc–Zn": 2.81}, "neighbours": {"Sc1": "4 Ru (3 at 2.79 and 1 at 2.82 Å), 1 Pd at 2.80 Å, 3 Zn at 2.81 Å and 6 Sc (3 at 3.23 and 3 at 3.26 Å)", "Sc2": "3 Pd at 2.80 Å, 4 Ru (3 at 2.81 and 1 at 2.83 Å), 1 Zn at 2.82 Å and 6 Sc at 3.23 Å", "Ru": "8 Sc at 2.79 to 2.83 Å, 3 Zn at 3.23 Å and 3 Pd at 3.25 Å", "Pd": "8 Sc at 2.80 Å and 6 Ru at 3.25 Å", "Zn": "8 Sc (6 at 2.81 and 2 at 2.82 Å) and 6 Ru at 3.23 Å"}, "lowest_mixture_of_other_formulas": [{"formula": "Sc2RuPd", "space_group": "P4/mmm", "share_of_atoms": 0.5, "formation_energy_eV_per_atom": -0.845, "structure_is_from": "OQMD"}, {"formula": "Sc2RuZn", "space_group": "P4/mmm", "share_of_atoms": 0.5, "formation_energy_eV_per_atom": -0.561, "structure_is_by_analogy": true}], "energy_above_that_mixture_meV_per_atom": 40}, "notes_on_the_results": {"notes": ["The formation energy is relative to hcp Sc (ferromagnetic in r²SCAN, unlike the real metal; the moments lower that metal by about 40 meV per Sc atom), hcp Ru, fcc Pd (ferromagnetic in r²SCAN, unlike the real metal; the moments lower that metal by about 10 meV per Pd atom) and hcp Zn.", "No lower state came from starting with parallel spins."]}, "run_times": {"relaxation_and_ground_state": ["The learned potential PET-MAD, first guess at the structure, which DFT may not use (8 atoms): 11 s on 4 vCPUs (Intel Xeon).", "r²SCAN single point, 5 runs (8 atoms): from 9 s (64 k-points, spin-polarised) to 23 s (864 k-points) on 4 vCPUs (AMD EPYC), summing to 66 s.", "r²SCAN relaxation (8 atoms, 256 k-points, 5 steps): 17 s on 4 vCPUs (AMD EPYC).", "r²SCAN single point with band energies (8 atoms, 392 k-points, bands at 154 k-points): 23 s on 4 vCPUs (AMD EPYC).", "Together these used 7.8 vCPU-minutes."]}}